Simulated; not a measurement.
{"formula": "LiAlSnO4", "space_group": "Imma", "property": "refractive index and optical absorption", "method": {"name": "r²SCAN by independent particles, moved to HSE06's gap, without excitons, local fields, phonons or spin–orbit coupling", "program": "dft", "known_error": "In our tests on 54 crystals with direct gaps over 1.2 eV, it missed the refractive index measured below the gap by 3% on average, while Abbe numbers were about a quarter too high, and absorption near the edge was often only half the measured."}, "notes": ["The remaining notes are on the crystal's structure and ground state.", "The gap in r²SCAN is typically 20 to 30% too narrow, by our tests."], "structure": {"cell": {"a": 5.751, "b": 6.192, "c": 8.39}, "sites": [["Li", "4e", 0, 0.25, 0.6282], ["Al", "4c", 0.25, 0.25, 0.25], ["Sn", "4a", 0, 0, 0], ["O", "8h", 0, 0.0405, 0.2427], ["O", "8i", 0.2387, 0.25, 0.0173]], "relaxed_in": "r²SCAN", "starting_structure": "a calculated one from the Alexandria database"}, "values": {"refractive_index_at_long_wavelengths": 1.77, "electronic_permittivity": 3.13, "refractive_index_at_589_nm": 1.79, "refractive_index_at_589_nm_by_polarisation": {"along a": 1.76, "along b": 1.81, "along c": 1.8}, "birefringence_at_long_wavelengths": 0.045, "birefringence_at_589_nm": 0.047, "abbe_number": 49, "onset_of_direct_absorption_at_1_per_μm_eV": 5.18, "onset_above_band_gap_eV": 0.31, "onset_of_direct_absorption_at_10_per_μm_eV": 5.78, "direct_absorption_at_589_nm_per_μm": 0, "efficiency_of_an_ideal_solar_cell_0.5_μm_thick_by_direct_absorption_percent": 0.0}, "ground_state": {"method": "r²SCAN", "program": "dft", "energy_above_hull_meV_per_atom": 57, "magnetic_order": "none"}, "notes_on_the_results": {"notes": ["Every transition is moved up by 0.98 eV, which makes the least direct gap 4.87 eV, as in HSE06. That is also its band gap.", "The transition across r²SCAN's least direct gap, at Γ, is forbidden or nearly so: its Kane energy 2|p|²/m is under 0.01 eV. The first transition at that point whose mean Kane energy is 1 eV or more lies 0.27 eV higher.", "Direct absorption that is under 1 per μm, but can still matter in a thick piece, begins at the least direct gap of 4.87 eV.", "Some polarisation reaches 1 per μm at 5.14 eV, and at 5.29 eV all of them do, a spread of 0.15 eV. By axis, it is first reached at 5.14 eV along a, 5.29 eV along b and 5.27 eV along c.", "Up to 12 eV, the mean ε₂, smoothed by 0.1 eV, has peaks of 1.6 at 7.1 eV and 3.7 at 9.7 eV.", "The onsets share the error of HSE06's gap. In our tests on crystals other than halides to which it gave 4 to 6 eV, HSE06 missed 14 measured band gaps by 0.4 eV on average, nearly always too narrow, and 28 edges of absorption by as much, either way."]}, "run_times": {"this_property": ["HSE06 single point with band energies (14 atoms, 45 k-points, bands at 5 k-points): 15 s on 16 vCPUs (Intel Xeon).", "r²SCAN single point with independent-particle optics (14 atoms, 5×5×5 k-mesh, 80 bands, k·p interpolation between the k-points): 34 s on 4 vCPUs (Intel Xeon).", "r²SCAN single point with independent-particle optics (14 atoms, 5×5×5 k-mesh, 1 k-point for the optics, 23 empty bands): 13 s on 4 vCPUs (Intel Xeon).", "Together these used 7.1 vCPU-minutes."]}}